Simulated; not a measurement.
{"formula": "IrAsCl2", "space_group": "P3m1", "property": "band gap", "method": {"name": "HSE06, without phonons or spin–orbit coupling, but for the values that name the coupling", "program": "dft", "known_error": "We have no test on such crystals, and in our tests on nine compounds of Pd, Pt or Ir without moments, none an oxide, fluoride or chloride, HSE06 missed the measured gap by 0.3 eV on average, either way."}, "notes": ["If this gap lies between the filled and the empty d levels of Ir, excitations within that shell can absorb light far below it.", "HSE06's band edges were sought on its k-mesh, at points where the ground state's bands lie at or near their edges, and where its own levels pointed to a narrower gap. So a place that symmetry doesn't fix is usually taken from those bands, and is only rough.", "The change that spin–orbit coupling makes to the gap is from HSE06 made self-consistent with it.", "Coordinates of k are in the reciprocal axes of the conventional cell."], "structure": {"cell": {"a": 3.642, "c": 7.587}, "sites": [["Ir", "1a", 0, 0, 0], ["As", "1b", "1/3", "2/3", 0.1402], ["Cl", "1b", "1/3", "2/3", 0.4243], ["Cl", "1c", "2/3", "1/3", 0.8017]], "relaxed_in": "r²SCAN+rVV10", "starting_structure": "a calculated one from the Alexandria database"}, "values": {"band_gap_eV": 2.95, "gap_type": "indirect", "valence_top_at": "near k = (0.27, 0, 0.15)", "conduction_bottom_at": "H", "least_direct_gap_eV": 3.22, "least_direct_gap_at": "H", "band_gap_with_spin_orbit_eV": 2.73, "least_direct_gap_with_spin_orbit_eV": 2.87}, "ground_state": {"method": "r²SCAN+rVV10", "program": "dft", "energy_above_hull_meV_per_atom": 45, "band_gap_eV": 2.11, "band_gap_with_spin_orbit_eV": 1.88, "magnetic_order": "none"}, "run_times": {"this_property": ["HSE06 single point with band energies, 2 runs (4 atoms): 14 s (75 k-points, bands at 3 k-points) and 24 s (144 k-points, bands at 6 k-points) on 16 vCPUs (Intel Xeon).", "HSE06+SOC single point with band energies (4 atoms, 75 k-points, bands at 3 k-points): 85 s on 16 vCPUs (Intel Xeon).", "Together these used 33 vCPU-minutes."]}}